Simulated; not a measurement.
{"formula": "KN3", "space_group": "I4/mcm", "property": "the electronic and static permittivities, Born charges and optical vibrations at Γ", "method": {"name": "the dielectric response, starting from the crystal as relaxed in BLYP", "program": "our DFT code", "run_in": "BLYP", "as_run": ["Our DFT code calculated the response to a field and the vibrations at Γ by perturbation theory in BLYP, for the relaxed crystal."], "by_quantity": ["birefringence: BLYP, of the electrons alone, at long wavelengths; in size", "refractive index: BLYP, of the electrons alone, at long wavelengths"], "in_general": "Perturbation theory gives the electronic permittivity and, except in most magnets, the Born charges. Where it can't take the ground state's functional, another stands in. Harmonic vibrations give the ions' part. Against measurements, r²SCAN's electronic permittivity was typically 5% off (HSE06's 2%), at worst 31% high or 66% low, and the top frequency 3%. Across 120 crystals, r²SCAN's static permittivity was typically 4% off below 20, and 21% above. Our DFT code gives the electrons' response and force constants. A repeat uses VASP. Our own scripts take slopes where runs give only forces or Berry phases, impose symmetry and sum rules, find the modes, and apply Gonze and Lee's formulas."}, "notes": ["Our DFT code calculated the response to a field and the vibrations at Γ by perturbation theory in BLYP, for the relaxed crystal."], "structure": {"cell": {"a": 6.278, "c": 7.363}, "sites": [["K", "4a", 0, 0, 0.25], ["N", "4d", 0, 0.5, 0], ["N", "8h", 0.1336, 0.6336, 0]], "relaxed_in": "BLYP", "starting_structure": "a measured one from the Crystallography Open Database"}, "values": {"electronic_permittivity": 2.41, "static_permittivity": 6.8, "refractive_index": 1.554, "birefringence": 0.217, "lowest_optical_vibration_at_Γ_in_cm⁻¹": 83, "highest_vibration_at_Γ_without_the_longitudinal_shift_in_cm⁻¹": 2017, "highest_vibration_at_Γ_with_the_longitudinal_shift_in_cm⁻¹": 2070}, "notes_on_the_results": {"notes": ["Electronic permittivity ε∞, with the ions held: 2.63 in the plane of a and b and 1.98 along c, with a mean of 2.41. Well below the gap and above the vibrations, the mean gives a refractive index of 1.554, and the birefringence is 0.217, with the lower index for a field along c.", "Born charges in e, as means over directions: K +1.21, N1 +1.13 (principal values −0.12, −0.07 and +3.59), N2 −1.17 (principal values −2.40, −0.60 and −0.52).", "Static permittivity, with the ions free and the cell held: 7.05 in the plane of a and b and 6.22 along c, with a mean of 6.77. Of the 4.36 that the ions add to the mean, 2.84 comes from the vibration at 113 cm⁻¹ (kinetic energy 52% K and 48% N) and 1.41 from that at 103 cm⁻¹ (52% K and 48% N). The polar vibrations' mean frequency, weighted by what each adds and taken over inverse squares, is 111 cm⁻¹.", "Optical vibrations at Γ, without the longitudinal shift, in cm⁻¹: 83, 92 (×2), 103*, 113* (×2), 127, 130 (×2), 131, 141* (×2), 183, 630*, 635* (×2), 635, 1305, 1307, 2017* (×2). Those marked * are infrared-active. The lowest one's kinetic energy is 100% N, and the highest one's 100% N. With the field that a long polar wave brings, the highest frequency in any direction is 2070 cm⁻¹."]}, "run_times": {"this_calculation": ["Our DFT code, BLYP DFPT Γ-point phonons, permittivity and Born charges with their ground state (8 atoms, 75 k-points): 29 s on 4 vCPUs (AMD EPYC)."]}}